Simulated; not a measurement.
{"series": "on amorphous InGaZnO₄ with 6.9 OH per nm²: first SiHL₃ binds at O–H and loses L as HL; and in this step the grafted group loses L as HL to another O–H", "what_changes": "the ligand L", "about": "These values are gathered from the members' own records, and the series may have further members that aren't given here. A pair of members is compared in the methods that have both. The methods disagree on it if two put it in opposite orders, each by more than any stated margin, and it's otherwise too close to tell if one is within that margin. Signs are counted likewise. A percentage is null where the mean size is within the margin. Agreement between methods doesn't show that they're right.", "quantities": [{"quantity": "the barrier from the lowest earlier minimum on the surface to the saddle, in eV", "methods_and_checks": ["Plane-wave PAW DFT on slabs in the DFT code, with no zero-point terms. A learned potential proposed the structures, r²SCAN+rVV10 converged them, and any other method is a single point on those. This sort of step missed our check against measurements. Against 4 measured apparent activation energies, of silanes with silica's OH and of water with Al–CH₃, with zero-point terms added, r²SCAN+rVV10 was off by 0.27 eV on average (31% of their mean size), and too low in 2. On the same structures the error was 0.26 eV (30%) in HSE06-D3(BJ), 0.28 eV (33%) in rev-vdW-DF2, 0.48 eV (56%) in RPBE. Of 5 differences over 0.3 eV between those cases, r²SCAN+rVV10 had the right sign in 3, and was off by 0.45 eV (55%) on average. One reference was measured in supercritical CO₂, and one is our slope through two measured rates. No barrier of a metal precursor, or on a nitride, was checked. As a rough test of energies, one molecule's ligand exchanges in r²SCAN+rVV10 released this share of a whole cycle's measured heat, which includes the film's condensation: 72% for Al₂O₃. RPBE has no dispersion term, so can put a state that dispersion binds, as it does a large adsorbed molecule, far too high. The methods' agreement is therefore also counted without it."], "members": [{"member": "Cl", "note": "Its own record lists a doubt. Its step draws two distant sites together, and its energies may be far lower at a closer pair. It lies at whichever site of one amorphous patch its own search chose, so a difference from another member can be that of their sites.", "r²SCAN+rVV10": 0.57, "HSE06-D3(BJ)": 0.62, "rev-vdW-DF2": 0.63, "RPBE": 0.81, "ωB97M-V": 0.61}, {"member": "NMe₂", "note": "Its own record lists a doubt. Its step draws two distant sites together, and its energies may be far lower at a closer pair. It lies at whichever site of one amorphous patch its own search chose, so a difference from another member can be that of their sites.", "r²SCAN+rVV10": 1.29, "HSE06-D3(BJ)": 1.31, "rev-vdW-DF2": 1.2, "RPBE": 1.43}], "agreement": {"margin": 0.03, "all methods but RPBE": {"on_each_member's_sign": {"agree": 2, "disagree": 0}, "on_each_pair's_order": {"agree": 1, "disagree": 0}}, "all methods": {"on_each_member's_sign": {"agree": 2, "disagree": 0}, "on_each_pair's_order": {"agree": 1, "disagree": 0}}, "HSE06-D3(BJ) against r²SCAN+rVV10": {"on_each_member's_sign": {"agree": 2, "disagree": 0}, "on_each_pair's_order": {"agree": 1, "disagree": 0}, "mean_difference": 0.035, "mean_absolute_difference_as_percent_of_the_mean_size": 3.8, "mean_absolute_difference_in_changes_between_members_as_percent_of_their_mean_size": 4.2}, "rev-vdW-DF2 against r²SCAN+rVV10": {"on_each_member's_sign": {"agree": 2, "disagree": 0}, "on_each_pair's_order": {"agree": 1, "disagree": 0}, "mean_difference": -0.015, "mean_absolute_difference_as_percent_of_the_mean_size": 8.1, "mean_absolute_difference_in_changes_between_members_as_percent_of_their_mean_size": 20.8}, "RPBE against r²SCAN+rVV10": {"on_each_member's_sign": {"agree": 2, "disagree": 0}, "on_each_pair's_order": {"agree": 1, "disagree": 0}, "mean_difference": 0.19, "mean_absolute_difference_as_percent_of_the_mean_size": 20.4, "mean_absolute_difference_in_changes_between_members_as_percent_of_their_mean_size": 13.9}}}, {"quantity": "the largest rise on the whole way from the reactants to the products, any desorption included, in eV", "methods_and_checks": ["Plane-wave PAW DFT on slabs in the DFT code, with no zero-point terms. A learned potential proposed the structures, r²SCAN+rVV10 converged them, and any other method is a single point on those. This sort of step missed our check against measurements. Against 4 measured apparent activation energies, of silanes with silica's OH and of water with Al–CH₃, with zero-point terms added, r²SCAN+rVV10 was off by 0.27 eV on average (31% of their mean size), and too low in 2. On the same structures the error was 0.26 eV (30%) in HSE06-D3(BJ), 0.28 eV (33%) in rev-vdW-DF2, 0.48 eV (56%) in RPBE. Of 5 differences over 0.3 eV between those cases, r²SCAN+rVV10 had the right sign in 3, and was off by 0.45 eV (55%) on average. One reference was measured in supercritical CO₂, and one is our slope through two measured rates. No barrier of a metal precursor, or on a nitride, was checked. As a rough test of energies, one molecule's ligand exchanges in r²SCAN+rVV10 released this share of a whole cycle's measured heat, which includes the film's condensation: 72% for Al₂O₃. RPBE has no dispersion term, so can put a state that dispersion binds, as it does a large adsorbed molecule, far too high. The methods' agreement is therefore also counted without it."], "members": [{"member": "Cl", "note": "Its own record lists a doubt. Its step draws two distant sites together, and its energies may be far lower at a closer pair. It lies at whichever site of one amorphous patch its own search chose, so a difference from another member can be that of their sites.", "r²SCAN+rVV10": 0.57, "HSE06-D3(BJ)": 0.62, "rev-vdW-DF2": 0.63, "RPBE": 0.81, "ωB97M-V": 0.61}, {"member": "NMe₂", "note": "Its own record lists a doubt. Its step draws two distant sites together, and its energies may be far lower at a closer pair. It lies at whichever site of one amorphous patch its own search chose, so a difference from another member can be that of their sites.", "r²SCAN+rVV10": 1.29, "HSE06-D3(BJ)": 1.31, "rev-vdW-DF2": 1.2, "RPBE": 1.43}], "agreement": {"margin": 0.03, "all methods but RPBE": {"on_each_member's_sign": {"agree": 2, "disagree": 0}, "on_each_pair's_order": {"agree": 1, "disagree": 0}}, "all methods": {"on_each_member's_sign": {"agree": 2, "disagree": 0}, "on_each_pair's_order": {"agree": 1, "disagree": 0}}, "HSE06-D3(BJ) against r²SCAN+rVV10": {"on_each_member's_sign": {"agree": 2, "disagree": 0}, "on_each_pair's_order": {"agree": 1, "disagree": 0}, "mean_difference": 0.035, "mean_absolute_difference_as_percent_of_the_mean_size": 3.8, "mean_absolute_difference_in_changes_between_members_as_percent_of_their_mean_size": 4.2}, "rev-vdW-DF2 against r²SCAN+rVV10": {"on_each_member's_sign": {"agree": 2, "disagree": 0}, "on_each_pair's_order": {"agree": 1, "disagree": 0}, "mean_difference": -0.015, "mean_absolute_difference_as_percent_of_the_mean_size": 8.1, "mean_absolute_difference_in_changes_between_members_as_percent_of_their_mean_size": 20.8}, "RPBE against r²SCAN+rVV10": {"on_each_member's_sign": {"agree": 2, "disagree": 0}, "on_each_pair's_order": {"agree": 1, "disagree": 0}, "mean_difference": 0.19, "mean_absolute_difference_as_percent_of_the_mean_size": 20.4, "mean_absolute_difference_in_changes_between_members_as_percent_of_their_mean_size": 13.9}}}, {"quantity": "the reaction energy, in eV", "methods_and_checks": ["Plane-wave PAW DFT on slabs in the DFT code, with no zero-point terms. A learned potential proposed the structures, r²SCAN+rVV10 converged them, and any other method is a single point on those. This sort of step missed our check against measurements. Against 4 measured apparent activation energies, of silanes with silica's OH and of water with Al–CH₃, with zero-point terms added, r²SCAN+rVV10 was off by 0.27 eV on average (31% of their mean size), and too low in 2. On the same structures the error was 0.26 eV (30%) in HSE06-D3(BJ), 0.28 eV (33%) in rev-vdW-DF2, 0.48 eV (56%) in RPBE. Of 5 differences over 0.3 eV between those cases, r²SCAN+rVV10 had the right sign in 3, and was off by 0.45 eV (55%) on average. One reference was measured in supercritical CO₂, and one is our slope through two measured rates. No barrier of a metal precursor, or on a nitride, was checked. As a rough test of energies, one molecule's ligand exchanges in r²SCAN+rVV10 released this share of a whole cycle's measured heat, which includes the film's condensation: 72% for Al₂O₃. RPBE has no dispersion term, so can put a state that dispersion binds, as it does a large adsorbed molecule, far too high. The methods' agreement is therefore also counted without it."], "members": [{"member": "Cl", "note": "Its own record lists a doubt. Its step draws two distant sites together, and its energies may be far lower at a closer pair. It lies at whichever site of one amorphous patch its own search chose, so a difference from another member can be that of their sites.", "r²SCAN+rVV10": 0.23, "HSE06-D3(BJ)": 0.25, "rev-vdW-DF2": 0.24, "RPBE": 0.04, "ωB97M-V": 0.24}, {"member": "NMe₂", "note": "Its own record lists a doubt. Its step draws two distant sites together, and its energies may be far lower at a closer pair. It lies at whichever site of one amorphous patch its own search chose, so a difference from another member can be that of their sites.", "r²SCAN+rVV10": 0.23, "HSE06-D3(BJ)": 0.19, "rev-vdW-DF2": 0.21, "RPBE": -0.73}], "agreement": {"margin": 0.03, "all methods but RPBE": {"on_each_member's_sign": {"agree": 2, "disagree": 0}, "on_each_pair's_order": {"agree": 0, "disagree": 0, "too_close_to_tell": 1}}, "all methods": {"on_each_member's_sign": {"agree": 1, "disagree": 1}, "on_each_pair's_order": {"agree": 0, "disagree": 0, "too_close_to_tell": 1}}, "HSE06-D3(BJ) against r²SCAN+rVV10": {"on_each_member's_sign": {"agree": 2, "disagree": 0}, "on_each_pair's_order": {"agree": 0, "disagree": 0, "too_close_to_tell": 1}, "mean_difference": -0.01, "mean_absolute_difference_as_percent_of_the_mean_size": 13.0, "mean_absolute_difference_in_changes_between_members_as_percent_of_their_mean_size": null}, "rev-vdW-DF2 against r²SCAN+rVV10": {"on_each_member's_sign": {"agree": 2, "disagree": 0}, "on_each_pair's_order": {"agree": 0, "disagree": 0, "too_close_to_tell": 1}, "mean_difference": -0.005, "mean_absolute_difference_as_percent_of_the_mean_size": 6.5, "mean_absolute_difference_in_changes_between_members_as_percent_of_their_mean_size": null}, "RPBE against r²SCAN+rVV10": {"on_each_member's_sign": {"agree": 1, "disagree": 1}, "on_each_pair's_order": {"agree": 0, "disagree": 0, "too_close_to_tell": 1}, "mean_difference": -0.575, "mean_absolute_difference_as_percent_of_the_mean_size": 250.0, "mean_absolute_difference_in_changes_between_members_as_percent_of_their_mean_size": null}}}]}